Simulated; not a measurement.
{"formula": "Ti2VGaC", "space_group": "P4/mmm", "property": "plasma frequency and Fermi velocity", "method": {"name": "r²SCAN", "program": "The DFT code and BoltzTraP2 26.3.1", "known_error": "In our tests on 28 metals, its plasma frequencies missed the measured ones by 13% in the median and were mostly too high, most of all in the magnets Fe and FeSn, at 1.7 and 2.6 times the measured."}, "notes": ["BoltzTraP2 interpolated the bands from 918 irreducible k-points. The sums over the Fermi surface are at 300 K, without spin–orbit coupling. The plasma frequency is Drude's, unscreened. All electrons are taken to have one mean free path λ, which isn't calculated. Correlations that make electrons heavier are left out.", "These are the figures of the magnetic order that is given, and can change much with that order.", "The remaining notes are on the crystal's structure and ground state.", "r²SCAN can give a metal moments that are too large, or that the real one lacks, and can choose the wrong order."], "caution": "Some of these results are doubtful; see the notes after them.", "values": {"plasma_frequency_eV": 1.17, "rms_fermi_velocity_1e5_m_per_s": 1.74, "resistivity_times_mean_free_path_1e-16_ohm_m2": 65.8, "lowest_plasma_frequency_eV": 1.09, "highest_plasma_frequency_eV": 1.32, "resistivity_times_mean_free_path_along_best_axis_1e-16_ohm_m2": 49.8, "resistivity_times_mean_free_path_along_worst_axis_1e-16_ohm_m2": 78.4}, "structure": {"cell": {"a": 4.165, "c": 3.963}, "sites": [["Ti", "2e", 0, 0.5, 0.5], ["V", "1a", 0, 0, 0], ["Ga", "1c", 0.5, 0.5, 0], ["C", "1b", 0, 0, 0.5]], "relaxed_in": "r²SCAN", "starting_structure": "a calculated one from the Alexandria database"}, "ground_state": {"method": "r²SCAN", "program": "dft", "energy_above_hull_meV_per_atom": 70, "magnetic_order": "antiferromagnetic"}, "notes_on_the_results": {"notes": ["The plasma frequency is 1.09 eV in the ab plane and 1.32 along c, with a root mean square of 1.17. On their own k-mesh, these sums have 0.24 states per eV and atom at the Fermi level.", "The resistivity times λ is 78.4 × 10⁻¹⁶ Ω m² in the ab plane and 49.8 along c, with a harmonic mean of 65.8.", "In this method it has few carriers, whose number rests on a slight overlap of the bands, so these figures are only rough."]}, "run_times": {"this_property": ["r²SCAN single point with band energies, 7 runs (10 atoms, 648 k-points, spin-polarised): from 15 s (bands at 320 k-points) to 66 s (bands at 918 k-points) on 16 vCPUs, summing to 4.3 min.", "BoltzTraP2, band interpolation and Boltzmann transport, 4 runs (10 atoms, 14 bands): from 4 s (65 irreducible k-points) to 10 s (918 irreducible k-points) on 4 vCPUs (Intel Xeon), summing to 24 s.", "Together these used 71 vCPU-minutes."]}}